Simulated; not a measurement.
{"guest": "P", "face": "Ir(100)", "about": "P in place of Ir, from the face inwards. That bears on whether it gathers at the face of a growing film of Ir, or is buried in it. The real clean face rebuilds into a denser layer, for which this cell has no room.", "method": "Plane-wave PAW DFT in VASP 6.6.1, with its usual datasets at 450 eV. rev-vdW-DF2 made the structures, from the proposals of the learned potential PET-MAD. RPBE, BEEF-vdW and r²SCAN+rVV10 are single points on those, with all lengths scaled to each one's own lattice. The face is an ideal one, in a small cell with no other defect, and energies are electronic unless they say otherwise. The slab is Ir48, 9.6 Å thick with its lowest 16 atoms held, in a cell of 0.60 nm² by 23.2 Å. Its k-mesh is 3×3 for structures and 5×5 for energies, which are extrapolated from a Gaussian smearing of 0.2 eV, and have a dipole correction. The slab's runs have no spin, and each state was tested for a magnet from one start in rev-vdW-DF2. Against rev-vdW-DF2's, lengths are +0.7% in RPBE, +0.6% in BEEF-vdW, -0.4% in r²SCAN+rVV10. The guest is counted from PH3 less 3/2 H2, in the gas, and the atom that it replaces from solid Ir.", "search": "One Ir atom was replaced in each of 3 of its planes. At each site, PET-MAD relaxed 32 starts up to 1.5 Å off the site, and DFT the lowest one or two that stayed within 2.4 Å of it and left the other atoms on theirs. Any structure in which whole planes of the film had slid was set aside, even if lower, since these values are for the unfaulted film. The guest may be lower between the atoms, on top of the face, or where a neighbour has filled the site, none of which is sought here, and nor is any barrier.", "known_errors": ["Our check against measurements, mostly quoted ones, had only lone atoms in pure metals, with no halogen and only two on a lattice site. It added the interstitials' zero-point energies. For the deepest H's energy against the enthalpy of solution in the bulk, in 14 cases (H), rev-vdW-DF2 was off by a mean 0.11 eV (24% of their mean size), and by 21% in the changes between them, which met our mark. The first figure is 42% in RPBE, 52% in BEEF-vdW and 23% in r²SCAN+rVV10. For the face's state against the deepest, beside the enthalpy of segregation, in 15 cases (C, S, Si and H), rev-vdW-DF2 was off by a mean 0.29 eV (23% of their mean size), and by 56% in the changes between them, which missed our mark. The first figure is 25% in RPBE, 25% in BEEF-vdW and 30% in r²SCAN+rVV10. Those on a lattice site were off by 0.70 eV (50%) and 0.75 eV (79%), against measurements that we had marked beforehand as weak.", "In random samples, the differences between a case's states and tops moved by a mean 0.01 eV (1% of their mean size) and at most 0.10 eV, in 174 cases, with two more k-points each way in rev-vdW-DF2. Lone atoms' formation energies then moved by a mean 0.01 eV (1% of their mean size) and at most 0.14 eV, in 171 cases. The Bader charges' grid wasn't tested.", "Our DFT code, a second code with its own datasets, differed on the energies between states and tops by a mean 0.02 eV (1% of their mean size) and at most 0.14 eV, in 122 cases, and in r²SCAN+rVV10 by a mean 0.02 eV (1% of their mean size) and at most 0.15 eV, in 122 cases. It didn't repeat the formation energies.", "On lattice sites, a larger slab moved those differences in rev-vdW-DF2 by a mean 0.11 eV (13% of their mean size) and at most 0.53 eV, in 18 cases, and the formation energies by a mean 0.09 eV (5% of their mean size) and at most 0.59 eV, in 20 cases.", "Between the atoms, a larger slab moved those differences in rev-vdW-DF2 by a mean 0.08 eV (4% of their mean size) and at most 0.37 eV, in 9 cases, and the formation energies by a mean 0.05 eV (4% of their mean size) and at most 0.20 eV, in 9 cases.", "With three times the starts, on the same potential, 1 of 119 states and 1 of 15 tops were new or over 0.05 eV lower."], "sites": [{"site_under_the_outermost_atoms_Å": 0.0, "the_guest_lies": "beside or over the vacancy, rather than in it", "formation_energy_eV": {"rev-vdW-DF2": -1.97, "RPBE": -1.63, "BEEF-vdW": -1.84, "r²SCAN+rVV10": -2.13, "range": "0.50 eV, 26% of their mean size", "signs": "agree"}, "energy_over_that_at_3.8_Å_eV": {"rev-vdW-DF2": -3.1, "RPBE": -3.19, "BEEF-vdW": -3.06, "r²SCAN+rVV10": -3.49, "range": "0.43 eV, 13% of their mean size", "signs": "agree"}, "in_rev-vdW-DF2": {"move_off_the_site_Å": 2.24, "height_over_the_clean_face's_outermost_atoms_Å": 1.2, "nearest_neighbours_Å": {"Ir": [2.28, 2.28, 2.34]}, "bader_charge_e": 0.18, "largest_move_of_a_film_atom_Å": 0.08, "it_and_its_neighbours_Å": "P 0.00 0.00 1.20; Ir -0.03 -1.97 0.05; Ir -0.03 1.97 0.05; Ir -2.04 0.00 0.05"}}, {"site_under_the_outermost_atoms_Å": 1.8, "outcome": "No minimum was found with the guest on that site. DFT's starts ended 2 with the guest over 2.4 Å from the site."}, {"site_under_the_outermost_atoms_Å": 3.8, "the_guest_lies": "in the site", "formation_energy_eV": {"rev-vdW-DF2": 1.13, "RPBE": 1.56, "BEEF-vdW": 1.22, "r²SCAN+rVV10": 1.36, "range": "0.43 eV, 33% of their mean size", "signs": "agree"}, "in_rev-vdW-DF2": {"move_off_the_site_Å": 0.32, "height_over_the_clean_face's_outermost_atoms_Å": -4.09, "nearest_neighbours_Å": {"Ir": [2.5, 2.5, 2.51, 2.52, 2.75, 2.77, 2.77, 2.79, 2.96, 2.96, 2.99, 2.99]}, "bader_charge_e": 0.16, "largest_move_of_a_film_atom_Å": 0.03, "it_and_its_neighbours_Å": "P 0.00 0.00 -4.09; Ir -1.92 -0.01 -5.69; Ir 0.01 1.92 -5.69; Ir 0.01 -1.94 -5.68; Ir 1.95 -0.01 -5.68; Ir -1.93 1.93 -3.74; Ir -1.93 -1.96 -3.74; Ir 1.96 1.93 -3.74; Ir 1.96 -1.95 -3.74; Ir -1.90 -0.01 -1.82; Ir 0.02 1.90 -1.81; Ir 0.02 -1.93 -1.81; Ir 1.94 -0.01 -1.81"}}], "run_times": ["rev-vdW-DF2 single points on a crystal at several volumes in VASP (1 atoms): 359 s on 16 vCPUs (AMD EPYC).", "RPBE single points on a crystal at several volumes in VASP (1 atoms): 35 s on 16 vCPUs (AMD EPYC).", "BEEF-vdW single points on a crystal at several volumes in VASP (1 atoms): 226 s on 16 vCPUs (Intel Xeon).", "r²SCAN+rVV10 single points on a crystal at several volumes in VASP (1 atoms): 80 s on 16 vCPUs (AMD EPYC).", "a search with the learned potential PET-MAD, 4 runs (48 atoms): 39 to 59 s each on 16 vCPUs (AMD EPYC).", "rev-vdW-DF2 relaxation of a slab in VASP, with the learned potential PET-MAD choosing the steps, 6 runs (48 atoms): 373 to 1,745 s each on 16 vCPUs (AMD EPYC, Intel Xeon).", "rev-vdW-DF2 single point on a slab in VASP, with Bader's charges by critic2, 3 runs (48 atoms): 273 to 439 s each on 16 vCPUs (AMD EPYC).", "RPBE, BEEF-vdW and r²SCAN+rVV10 single points on a slab in VASP, 3 runs (48 atoms): 1,802 to 2,310 s each on 16 vCPUs (AMD EPYC).", "rev-vdW-DF2 test for spin in VASP, 3 runs (48 atoms): 850 to 1,022 s each on 16 vCPUs (AMD EPYC).", "rev-vdW-DF2 relaxation of a molecule, and its single points in four functionals, in VASP, 2 runs (2 to 4 atoms): 132 to 197 s each on 16 vCPUs (AMD EPYC)."]}